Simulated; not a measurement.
{"fragment": "Ir(CH3C(O)CC(CH3)O)(C2H4)2", "formula": "IrC9H14O2", "face": "Ir(211)", "about": "Part of a network of reactions for the thermal atomic layer deposition of Ir on itself. The slab was cut from the crystal at rev-vdW-DF2's lattice (a = 3.859 Å), and is 8.5 Å thick, with its lowest 50% of atoms held. It has (111) terraces three atoms wide, between (100) steps. In rev-vdW-DF2's tests of this slab with Cl, CO and an adatom, a finer k-mesh than the energies' moved an energy of adsorption by up to 0.008 eV (0.4%), a wider cell (where the site was the same) by 0.009 eV (0.5%), and more held layers by 0.02 eV (1.2%), where the percentages are of those energies' mean size.", "method": "Plane-wave PAW DFT. rev-vdW-DF2 made the structures and vibrations, from starts that learned potentials proposed, and r²SCAN+rVV10, optB88-vdW and RPBE are single points on those structures. optB88-vdW is close kin to rev-vdW-DF2, so their agreement shows little, and RPBE has no dispersion, so it binds large fragments too weakly. A star marks what is adsorbed. Each fragment is alone in its cell on a clean face, where a film that grows is crowded and rough. Energies are electronic, with no zero-point energy unless they say so. The slab is Ir120, with its lowest 60 atoms held, in a cell of 1.82 nm² by 25 Å, with a dipole correction. Its k-mesh is 2×2 shifted for structures and 2×2 shifted for energies, which are extrapolated from a Gaussian smearing of 0.2 eV. Each energy had a search for lower electronic states. rev-vdW-DF2's also tested for a magnet, and the other methods have spin only where it found one. Free molecules and solids were relaxed in rev-vdW-DF2 too, in cells and meshes of their own, and each method has one cutoff for them and the slab. Atoms count as bonded within 1.22 times the sum of their covalent radii plus 0.1 Å, and hollows of different stacking aren't told apart. Wavenumbers are with the slab held still, so by the reduced mass the stretch of a bond to one of its atoms is too low, by up to about half where that atom is much the lighter.", "search": "The learned potential PET-MAD relaxed 112 starts, which were made by docking it at random sites. It then tried 96 changes to the lowest. Another learned potential relaxed 144 more starts. DFT relaxed 4 of the proposed structures.", "known_errors": ["Against 9 binding energies of H, O and small molecules on Ru, Rh and Ir, derived from measurements, the mean absolute error was 0.33 eV (29% of the mean size) in rev-vdW-DF2, 0.49 (43%) in r²SCAN+rVV10, 0.33 (29%) in optB88-vdW and 0.29 (25%) in RPBE. In rev-vdW-DF2, all of them were too strong. RPBE's error is mostly that of NH₃ and two alkanes, which it binds too weakly or not at all. In rev-vdW-DF2, 7 differences between them of over 0.2 eV (0.61 on average) were 25% off, and 100% had the right sign. So rev-vdW-DF2 missed our pass mark (0.2 eV and 25%, with differences under 50% off and 85% right in sign). Trends between faces are barely tested. No measured case had a halogen, a precursor or a large ligand, or was on Mo or a compound.", "In all 26 whole reactions that were checked against tabulated enthalpies (of metal halides, carbonyls and RuO₄), all four methods put the way from the gaseous precursor to the film too far uphill, by a mean 1.6 to 1.9 eV a molecule (47% to 57% of the mean size). Their spread doesn't show this error, and how it's shared among the steps is unknown.", "A random 75 early fragments were searched again, about three times as hard and from another seed. In rev-vdW-DF2 that found a state over 0.1 eV lower (3% of a mean formation energy) in 6 of them, by at most 0.8 eV. The larger ones among them had had about 50 to 65 starts on PET-MAD, where later ones have 112."], "first_starts_that_became_something_else_on_PET-MAD": {"Ir(CH3C(O)CC(CH3)O)(CH2CH)(C2H4)* + H*": 10, "IrH(CH3C(O)CC(CH3)O)(CH2CH)(C2H4)*": 3, "Ir(C2H4)2* + CH3C(O)CC(CH3)O*": 1, "IrH2(CH3C(O)CC(CH3)O)(CH2CH)2*": 1, "others": 1}, "formation_energy_eV": {"reaction": "Ir(solid) + 9 CH4(g) + 2 H2O(g) → Ir(CH3C(O)CC(CH3)O)(C2H4)2* + 13 H2(g)", "rev-vdW-DF2": 6.43, "r²SCAN+rVV10": 6.87, "optB88-vdW": 6.37, "RPBE": 10.44, "range": "4.07 eV, 54% of their mean size (0.50 eV without RPBE)", "signs": "agree"}, "in_rev-vdW-DF2": {"bonded": "Ir to 5 Ir; C to 2 Ir (×2); H to 1 Ir; C to 1 Ir; O to 1 Ir", "bonds_to_the_slab_Å": {"Ir1–Ir(s)": [2.66, 2.66, 2.7, 2.73, 2.81], "C5–Ir(s)": [2.13, 2.41], "H7–Ir(s)": [1.89], "C11–Ir(s)": [2.12], "C20–Ir(s)": [2.11, 2.16], "O26–Ir(s)": [2.04]}, "own_bonds_Å": {"Ir1–C2": 2.16, "C2–C5": 1.5, "C5–H7": 1.19, "Ir1–C8": 2.18, "C8–C11": 1.49, "C14–C18": 1.51, "Ir1–O19": 2.13, "C18–O19": 1.27, "C18–C20": 1.49, "C20–C21": 1.45, "C21–C22": 1.5, "C21–O26": 1.28}, "bader_charge_e": -0.52, "bader_charges_e": {"Ir1": 0.4, "C2": -0.09, "C5": -0.2, "C8": -0.08, "C11": -0.12, "C14": 0.01, "C18": 0.77, "O19": -1.06, "C20": -0.25, "C21": 0.76, "C22": 0.01, "O26": -1.04}, "work_function_eV": {"clean": 5.53, "with_it": 4.54}, "d_band_centre_of_the_bonded_atoms_when_clean_eV": -2.04, "largest_move_of_a_slab_atom_Å": 0.26, "wavenumbers_cm-1": "56 77 88 96 113 126 134 152 165 173 178 191 214 218 229 247 253 288 303 318 377 423 436 472 478 513 516 564 582 612 633 635 739 767 833 920 931 949 956 962 980 990 992 994 1019 1029 1069 1122 1186 1194 1195 1259 1331 1341 1356 1374 1375 1384 1390 1401 1408 1421 1429 1444 2053 2917 2920 2930 2948 2955 2974 2991 2992 2993 3003 3025 3054 3059", "poses_and_their_eV_above_it_on_the_structures_mesh": [["Ir to 5 Ir; C to 2 Ir (×2); H to 1 Ir; C to 1 Ir; O to 1 Ir", 0.0], ["Ir to 5 Ir; C to 1 Ir; C to 2 Ir; O to 1 Ir", 0.11], ["Ir to 5 Ir; C to 1 Ir (×2); C to 2 Ir; O to 1 Ir", 0.22], ["Ir to 5 Ir; C to 1 Ir; C to 2 Ir; O to 1 Ir", 0.23]], "structure_Å": "Ir1 0.00 0.00 0.97; C2 0.34 -1.86 2.01; H3 0.44 -1.62 3.08; H4 1.28 -2.25 1.60; C5 -0.84 -2.75 1.72; H6 -1.62 -2.76 2.50; H7 -0.48 -3.88 1.70; C8 -1.39 0.23 2.63; H9 -1.86 -0.73 2.88; H10 -0.71 0.55 3.44; C11 -2.37 1.25 2.19; H12 -2.07 2.28 2.43; H13 -3.41 1.07 2.49; C14 2.05 3.49 2.72; H15 3.06 3.89 2.56; H16 1.91 3.27 3.79; H17 1.31 4.26 2.44; C18 1.82 2.22 1.94; O19 0.65 1.74 2.02; C20 2.92 1.39 1.40; C21 3.56 0.52 2.37; C22 3.25 0.57 3.84; H23 3.62 1.51 4.27; H24 3.73 -0.27 4.35; H25 2.16 0.54 4.01; O26 4.43 -0.35 2.02; Ir(s) -0.04 1.41 -1.36; Ir(s) 0.53 -1.27 -1.35; Ir(s) 2.37 0.46 -0.47; Ir(s) -2.31 0.97 0.09; Ir(s) -1.73 -1.79 0.04; Ir(s) -1.17 -4.44 0.03; Ir(s) 4.25 2.28 0.03; Ir(s) 4.87 -0.44 0.03"}, "run_times": ["a search for a fragment's poses with the learned potential PET-MAD (146 atoms): 2,328 s on 16 vCPUs (Intel Xeon).", "relaxations with a learned potential, and not DFT (146 atoms): 41 s on one shared H100.", "rev-vdW-DF2 relaxation of a slab, 5 runs (120 to 146 atoms): 117 to 1,137 s each on 16 vCPUs (AMD EPYC, Intel Xeon).", "rev-vdW-DF2 single point on a slab, with a search for lower electronic states, 3 runs (120 to 146 atoms): 74 to 692 s each on 16 vCPUs (AMD EPYC, Intel Xeon).", "r²SCAN+rVV10 single point on a slab, with a search for lower electronic states, 2 runs (120 to 146 atoms): 294 to 430 s each on 16 vCPUs (AMD EPYC, Intel Xeon).", "optB88-vdW single point on a slab, with a search for lower electronic states, 2 runs (120 to 146 atoms): 92 to 106 s each on 16 vCPUs (AMD EPYC).", "RPBE single point on a slab, with a search for lower electronic states, 2 runs (120 to 146 atoms): 81 to 329 s each on 16 vCPUs (AMD EPYC, Intel Xeon).", "rev-vdW-DF2 force constants of an adsorbate by finite differences in the DFT code, 5 runs (146 atoms): 1,191 to 3,773 s each on 16 vCPUs (AMD EPYC, Intel Xeon)."]}